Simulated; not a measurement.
{"formula": "KNaSmNbO5", "space_group": "P4/nmm", "property": "relaxed structure and formation energy", "method": {"name": "r²SCAN", "program": "our DFT code", "known_error": "On compounds of trivalent lanthanides with 4f in the core in our tests, it missed measured volumes by 1.5% and five formation enthalpies by 0.1 eV per atom on average. Its competing phases and elements may have used one too. Put on one zero, their energies agreed within 0.13 meV per atom in nine of ten, but about one magnetic run in fifty ended in another state."}, "notes": ["A learned potential took the relaxation's first steps, and DFT finished it. No distortion of lower symmetry was looked for, except any that an order of spins or orbitals brings, so the crystal may be unstable against one.", "The hull is built from a list of measured and predicted phases of these elements, in the same method. Most of those were relaxed by a learned potential and then loosely by DFT, which in a few left the potential's cell as it was.", "A label such as O1 counts that element's sites, in the structure's order.", "Our list of phases has no other structure of this formula, so none was compared.", "Sm is calculated as trivalent, with its 4f electrons held in the core, so their moment and levels are left out. Its PAW file is pslibrary's, regenerated with an added f projector that was set by agreement with VASP.", "Holding 4f in the core leaves false steps in formation energy from one lanthanide to the next. In our tests against measurement, and relative to La₂O₃, the sesquioxides in plain r²SCAN are bound too weakly by 0.4 eV for each Pr, 0.25 for Nd and 0.1 for Sm, and too strongly by up to 0.1 for Tb to Er and 0.2 for Tm. Gd's and Lu's, with 4f in the valence, are 0.15 and 0.2 too weak on that scale. The steps are smaller in alloys. The energy above the hull mostly cancels these steps. A frozen 4f shell overstates the lanthanides' contraction. In our r²SCAN tests against measured cells, insulators' volumes were typically 2% too large with Pr or Nd and 1 to 2% too small with Dy to Tm, against 0.5% too large with Y, La or Lu. Sm's empty 4f level may really lie below the conduction band, and narrow the gap.", "The gap in r²SCAN is usually too narrow, unless a real 4f level lies inside it."], "values": {"formation_energy_eV_per_atom": -2.921, "energy_above_hull_meV_per_atom": 0, "band_gap_eV": 3.94, "gap_is_direct": true, "least_direct_gap_eV": 3.94, "density_g_per_cm3": 4.81, "volume_Å3_per_atom": 14.78, "magnetic_order_without_4f_moments": "none", "dimensions_of_bonding": 3, "is_polar": false, "nearest_neighbours_Å": {"Nb–O": 1.84, "Na–O": 2.27, "Sm–O": 2.45, "K–O": 2.86}, "neighbours": {"K": "12 O (4 at 2.86 and 8 at 3.39 Å) [distorted KO₁₂ cuboctahedron]", "Na": "5 O (1 at 2.27 and 4 at 2.28 Å) [NaO₅ square pyramid]", "Sm": "8 O at 2.45 Å [SmO₈ cube]", "Nb": "5 O (1 at 1.84 and 4 at 1.95 Å) [NbO₅ square pyramid]", "O1": "1 Nb at 1.84 Å, 1 Na at 2.27 Å and 4 K at 2.86 Å", "O2": "1 Nb at 1.95 Å, 1 Na at 2.28 Å, 2 Sm at 2.45 Å and 2 K at 3.39 Å"}, "shortest_distances_of_other_pairs_Å": {"K–Na": 3.47, "Sm–Nb": 3.47, "K–Nb": 3.55, "Na–Sm": 3.55}, "lowest_mixture_of_other_formulas": [{"formula": "K2Na2Sm4Nb2O13", "space_group": "C2/c", "share_of_atoms": 0.639, "formation_energy_eV_per_atom": -3.105, "structure_is_from": "the Materials Project"}, {"formula": "Na3NbO4", "space_group": "C2/m", "share_of_atoms": 0.148, "formation_energy_eV_per_atom": -2.438, "structure_is_from": "the Materials Project"}, {"formula": "KNbO3", "space_group": "R3m", "share_of_atoms": 0.139, "formation_energy_eV_per_atom": -2.777, "structure_is_from": "the Materials Project"}, {"formula": "K3NbO4", "space_group": "P-1", "share_of_atoms": 0.074, "formation_energy_eV_per_atom": -2.393, "structure_is_by_analogy": true}], "energy_above_that_mixture_meV_per_atom": -13}, "structure": {"origin_choice": 2, "cell": {"a": 5.685, "c": 8.23}, "sites": [["K", "2a", 0.75, 0.25, 0], ["Na", "2c", 0.25, 0.25, 0.2413], ["Sm", "2b", 0.75, 0.25, 0.5], ["Nb", "2c", 0.25, 0.25, 0.7414], ["O", "2c", 0.25, 0.25, 0.9651], ["O", "8j", 0.0186, 0.0186, 0.6692]], "relaxed_in": "r²SCAN", "before_relaxation": {"source": "a calculated one from the Materials Project", "space_group": "P4/nmm", "origin_choice": 2, "cell": {"a": 5.747, "c": 8.363}, "sites": [["K", "2a", 0.75, 0.25, 0], ["Na", "2c", 0.25, 0.25, 0.2413], ["Sm", "2b", 0.75, 0.25, 0.5], ["Nb", "2c", 0.25, 0.25, 0.7406], ["O", "2c", 0.25, 0.25, 0.9646], ["O", "8j", 0.0181, 0.0181, 0.6674]]}}, "notes_on_the_results": {"notes": ["Through its 5 O, Na shares edges with 4 Sm, and corners with 5 Nb. Through its 8 O, Sm shares edges with 4 Na, 4 Sm and 4 Nb. Through its 5 O, Nb shares edges with 4 Sm, and corners with 5 Na. That count leaves out K.", "The formation energy is relative to bcc K, bcc Na, rhombohedral Sm, bcc Nb and O₂ molecules.", "The relaxed crystal is itself among the listed phases, one from the Materials Project, and the Materials Project or the COD lists a sample in its space group.", "No moments survive from a start with parallel spins.", "The band gap is direct, at Z. The valence bands are as high at Γ, to within 0.01 eV."]}, "run_times": {"relaxation_and_ground_state": ["The learned potential PET-OMat, first guess at the structure, which DFT may not use (18 atoms): 8 s on 4 vCPUs (Intel Xeon).", "Our DFT code, r²SCAN single point, 2 runs (18 atoms): 18 s (36 k-points, spin-polarised) and 21 s (150 k-points) on 4 vCPUs (AMD EPYC).", "Our DFT code, r²SCAN relaxation (18 atoms, 36 k-points, 6 steps): 16 s on 4 vCPUs (AMD EPYC).", "Our DFT code, r²SCAN single point with band energies, 2 runs (18 atoms, 36 k-points): 16 s (bands at 13 k-points) and 22 s (bands at 44 k-points) on 4 vCPUs (AMD EPYC).", "Together these used 6.7 vCPU-minutes."]}}